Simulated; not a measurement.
{"formula": "MgZnS2", "space_group": "P-4m2", "property": "point defect", "of": {"defect": "F on S's site"}, "method": {"name": "r²SCAN supercell at one k-point, searched from several starting structures in PBEsol, corrected for its size, and set against HSE06's band edges", "program": "VASP 6.6.1, with our DFT code for the band edges and the permittivity, and pydefect 0.10.1 for the correction", "known_error": "Twenty donors' levels were 0.15 eV from measured ones on average, but the seven deeper than 0.1 eV were 0.4 off and the worst 1.4; formation energies were 0.5 eV off for Schottky and Frenkel pairs, nearly all in halides, and a like calculation of neutral oxygen vacancies was 0.8 eV off."}, "notes": ["Charges from +1 to −1 were calculated, in a supercell of 48 atoms whose images lie 10.3 Å apart. There, at one mean-value k-point, away from Γ, VASP relaxed twelve defect structures with PBEsol, and then, with r²SCAN, the best at each charge that the defect held. A relaxation stops, often at its first step in the second functional, once it is predicted to gain under 4 meV more in the first or 8 meV in the second, and that gain is counted. One that runs out of steps may have up to 50 meV left. The size correction (after Kumagai and Oba) uses a static permittivity of 7.2 to 7.5 by axis.", "The remaining notes are on the crystal's structure and ground state.", "The gap in r²SCAN is typically 20 to 30% too narrow, by our tests."], "caution": "Some of these results are doubtful; see the notes after them.", "structure": {"cell": {"a": 3.901, "c": 5.545}, "sites": [["Mg", "1a", 0, 0, 0], ["Zn", "1c", 0.5, 0.5, 0.5], ["S", "2g", 0, 0.5, 0.2626]], "relaxed_in": "r²SCAN", "starting_structure": "a calculated one from the Materials Project"}, "values": {"host_band_gap_eV": 3.81, "stable_charges": null, "transition_levels": [{"charges": "+1/0", "above_valence_band_eV": null, "below_conduction_band_eV": null}, {"charges": "0/-1", "above_valence_band_eV": null, "below_conduction_band_eV": null}], "formation_energy_with_fermi_level_at_valence_band_top_eV": {"+1": -1.04, "0": null, "-1": 5.0}, "formation_energy_with_fermi_level_in_mid_gap_eV": 0.86, "growth_for_these_energies": {"favours_the_defect": "most", "chemical_potentials_from_elements_at_0_K_eV": {"F": -5.06, "S": -1.96}, "in_equilibrium_with": ["the phases into which the crystal would decompose, in its place", "elemental Zn", "solid MgS from the Materials Project", "solid ZnS from the Materials Project", "solid MgF₂ from the Materials Project"]}, "unpaired_electrons": {"+1": 0, "0": 1, "-1": 0}}, "ground_state": {"method": "r²SCAN", "program": "our DFT code", "energy_above_hull_meV_per_atom": 31, "magnetic_order": "none"}, "notes_on_the_results": {"notes": ["Aligned by the mean electrostatic potential, HSE06's valence-band top lies 0.46 eV below r²SCAN's, and its conduction-band bottom 0.12 eV above r²SCAN's, whose gap is 3.23 eV with the supercell's settings. Unless it is said below, a deep level stays put while those edges move, so its depth changes by that edge's shift.", "At a charge of +1, it has 2 Mg at 1.91 Å, where S had 2 Zn at 2.35 Å and 2 Mg at 2.43 Å (of which 2 Zn are now 3.31 to 3.50 Å away), and lies 0.7 Å off the site. At a charge of −1, it has 2 Mg at 1.87 Å, where S had 2 Zn at 2.35 Å and 2 Mg at 2.43 Å (of which 2 Zn are now 3.07 Å away), and lies 1.4 Å off the site, and 2 Zn atoms have moved 0.7 Å towards the defect's site. At a charge of 0 the defect has the localised electron. 48% of its orbital is on one Zn, with 29% in all on three S nearby. The Zn's 3 bonds to S, of 2.26 Å, lengthen by 0.17 Å. The Zn moves 0.74 Å relative to those neighbours.", "These energies put the crystal 31 meV per atom above its competing phases of other formulas, so it is taken as level with them, which narrows the chemical potentials' range or fixes them.", "The following capture's numbers are only for information, and aren't settled, since the energy of one of its two charges isn't. At a charge of 0 the defect can capture a hole from the valence-band top, which frees 3.01 eV. The atoms then move, by 6.2 amu^½ Å in mass-weighted distance, and give 1.17 eV to phonons, so the emission peaks at 1.84 eV. Of that relaxation, 0.18 eV is the correction for the cell's size, mostly for the ions' polarisation beyond it. The motion and its forces are only those within the cell. By the forces that set off that motion, the phonons' mean energy is 27 meV, and so the Huang–Rhys factor is 44. That makes the band 0.42 eV wide at half its height in the cold, and 0.60 eV at 300 K. The two states' parabolas cross 0.72 eV up, which is the classical barrier to capture without light. Any error in HSE06's gap passes into these energies.", "At a charge of 0 the electron is loosely trapped. In our tests such ones came out up to 1.1 eV deeper than in HSE06, so that charge's energy and levels aren't settled.", "These numbers aren't settled, and are only for information. The charges that came out stable are +1, 0 and −1. With the Fermi level at the valence-band top, the formation energy came out at 1.97 eV at a charge of 0. A localised carrier's energy is from an orbital of the distorted cell without it, and moves with its band edge from r²SCAN to HSE06. Counted from the valence-band top, the runs put the level (+1/0) at 3.01 eV and the level (0/−1) at 3.03 eV.", "F₂ is taken as no richer than at 1000 K and 1 bar, and all else is at 0 K. With the Fermi level less than 1.04 eV above the valence-band top its energy is below zero, so it would form until it had pushed the Fermi level back.", "Only the nearest neighbours are listed, so longer bonds may be left out. HSE06 often makes so wide a gap too narrow, by a few tenths of an eV or, in the widest, by over 2 eV, so levels may lie further from one edge or both than is given, and one just inside the true gap may be missed. The edges' error also passes into the formation energies of charged states, and of those with a shallow or localised carrier."]}, "run_times": {"this_property": ["Our DFT code, r²SCAN single point (4 atoms, 96 k-points): 4 s on 4 vCPUs (AMD EPYC).", "Our DFT code, HSE06 single point (4 atoms, 64 k-points): 4 s on 16 vCPUs (AMD EPYC).", "Our DFT code, r²SCAN single point with band energies (4 atoms, 216 k-points, bands at 4 k-points): 5 s on 4 vCPUs (Intel Xeon 6975P-C).", "Our DFT code, r²SCAN DFPT Γ-point phonons, permittivity and Born charges with their ground state (4 atoms, 96 k-points, further k-points of its own for the field's response): 24 s on 4 vCPUs (Intel Xeon 6975P-C).", "pydefect, finite-size charge corrections, 15 runs: 2 to 5 s each on 4 vCPUs, summing to 37 s.", "Its runs, timed or not, include those on the perfect crystal, and any on an element, but not those behind its hull of competing phases."]}}